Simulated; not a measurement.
{"formula": "V5SiC2", "space_group": "I4/mcm", "property": "Bader charges", "method": {"name": "r²SCAN, with Bader's analysis of the density", "program": "our DFT code", "known_error": "In our tests on over 100 crystals, our DFT code's and VASP's mean charges of an element differed by 0.01 e in the median, and by about 0.3 e at most, in perchlorates, where our DFT code's match a calculation with all the electrons."}, "notes": ["A Bader charge is not an oxidation state: in a salt it's usually smaller, and in an alloy it also counts how the atoms share the space.", "Our own script averages the atoms' charges, and gives any maximum of the density on a bond between two like atoms of a non-metal or metalloid to those atoms.", "Electrons between the atoms, as in an electride, count as an atom's unless the density has a maximum there."], "values": {"mean_charges_e": {"V": 0.99, "Si": -1.63, "C": -1.66}, "mean_basin_volumes_Å3": {"V": 9.5, "Si": 17.3, "C": 10.1}}, "structure": {"cell": {"a": 5.7, "c": 10.436}, "sites": [["V", "4c", 0, 0, 0], ["V", "16l", 0.1565, 0.6565, 0.1333], ["Si", "4a", 0, 0, 0.25], ["C", "8h", 0.3537, 0.8537, 0]], "relaxed_in": "r²SCAN", "starting_structure": "a calculated one from the Open Quantum Materials Database"}, "ground_state": {"method": "r²SCAN", "program": "our DFT code", "energy_above_hull_meV_per_atom": 16, "magnetic_order": "none"}, "run_times": {"this_property": ["Our DFT code, r²SCAN single point with Bader charges (16 atoms, 600 k-points): 39 s on 4 vCPUs (AMD EPYC)."]}}